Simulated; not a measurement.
{"formula": "KSmTe2", "space_group": "R-3m", "property": "Seebeck coefficient against doping and temperature", "of": {"carriers": "holes"}, "method": {"name": "Boltzmann equation at a constant relaxation time, on HSE06's bands without spin–orbit coupling, as our own script fitted them to its levels and r²SCAN's", "program": "Our DFT code and BoltzTraP2 26.3.1", "known_error": "In our only tests with gaps over 1 eV in r²SCAN, on three oxides and TiCoSb, whose gaps reach 2.2 eV, it fell short of all 14 measured coefficients, typically by a third. Those tests were with spin–orbit coupling. Our checks add no k-points between the lines that a note describes, so a value can occasionally be off by several times what they show, above all where many bands cross near an edge, as in a supercell."}, "notes": ["Each mass is that of one parabolic band with as many holes and the same conductivity or Seebeck coefficient.", "The values without an axis are for grains of all orientations side by side.", "While one sign of carrier conducts, the coefficient depends on how the relaxation time changes with energy, and not on its length. The second set of values has scattering in proportion to the density of states, which in doped crystals missed measurements by more, nearly always falling short, and sometimes had the wrong sign.", "The highest power factor is sought among the dopings of 10¹⁷ to 10²¹ per cm³ that give the coefficient the carriers' own sign, and leave the Fermi level within 0.5 eV of the gap.", "Doping only moves the Fermi level in the static crystal's bands, which is crude at 10²¹ per cm³. Phonon drag and polarons are left out, and whether the crystal can be so doped or so heated isn't calculated.", "The remaining notes are on the crystal's structure and ground state.", "Sm is calculated as trivalent, with its 4f electrons held in the core, so their moment and levels are left out. Its PAW file is pslibrary's, regenerated with an added f projector that was set by agreement with VASP.", "Sm's empty 4f level may really lie below the conduction band, and narrow the gap.", "The gap in r²SCAN+rVV10 is typically 20 to 30% too narrow, by our tests.", "With spin–orbit coupling a gap in r²SCAN+rVV10 is usually too narrow, so it needn't be nearer the real one than the gap without.", "The ground state's values with spin–orbit coupling are our DFT code's without it, plus the changes that VASP finds in r²SCAN, since our DFT code can't add it with our PAW files that hold 4f electrons in the core."], "caution": "Some of these results are doubtful; see the notes after them.", "values": {"net_doping_per_cm3": [1e+18, 1e+19, 1e+20, 1e+21], "seebeck_coefficient_microvolt_per_K": {"300 K": [494, 299, 130, 25], "600 K": [591, 394, 206, 61], "900 K": [646, 449, 255, 98]}, "seebeck_coefficient_with_scattering_by_density_of_states_microvolt_per_K": {"300 K": [436, 243, 81, -2], "600 K": [530, 333, 150, 13], "900 K": [584, 387, 196, 35]}, "seebeck_coefficient_by_axis_microvolt_per_K": {"a": {"300 K": [496, 302, 132, 23], "600 K": [594, 397, 208, 57], "900 K": [647, 449, 255, 92]}, "c": {"300 K": [472, 276, 97, 88], "600 K": [553, 356, 168, 157], "900 K": [642, 445, 262, 182]}}, "conductivity_over_relaxation_time_1e18_per_ohm_m_s": {"300 K": [0.055, 0.55, 5.2, 37], "600 K": [0.05, 0.5, 4.8, 35], "900 K": [0.044, 0.44, 4.3, 33]}, "conductivity_over_relaxation_time_by_axis_1e18_per_ohm_m_s": {"a": {"300 K": [0.076, 0.75, 7.3, 53], "600 K": [0.07, 0.7, 6.8, 50], "900 K": [0.062, 0.62, 6.0, 46]}, "c": {"300 K": [0.014, 0.14, 1.1, 3.0], "600 K": [0.0096, 0.094, 0.81, 4.9], "900 K": [0.0076, 0.075, 0.69, 6.2]}}, "undoped_seebeck_coefficient_microvolt_per_K": {"900 K": -141}, "undoped_seebeck_coefficient_with_scattering_by_density_of_states_microvolt_per_K": {"900 K": 6}, "undoped_seebeck_coefficient_by_axis_microvolt_per_K": {"a": {"900 K": -47}, "c": {"900 K": -759}}, "undoped_conductivity_over_relaxation_time_1e18_per_ohm_m_s": {"900 K": 0.00011}, "undoped_conductivity_over_relaxation_time_by_axis_1e18_per_ohm_m_s": {"a": {"900 K": 0.00014}, "c": {"900 K": 4.3e-05}}, "undoped_carriers_of_each_sign_per_cm3": {"900 K": 1100000000000000.0}, "fermi_level_below_the_valence_band_top_eV": {"300 K": [-0.08, -0.02, 0.07, 0.29], "600 K": [-0.22, -0.1, 0.03, 0.28], "900 K": [-0.39, -0.21, -0.02, 0.26]}, "conductivity_mass_in_electron_masses": {"300 K": [0.51, 0.51, 0.54, 0.77], "600 K": [0.57, 0.57, 0.59, 0.81], "900 K": [0.64, 0.64, 0.66, 0.87]}, "seebeck_mass_in_electron_masses": {"300 K": [1.0, 1.0, 1.1, 0.84], "600 K": [1.1, 1.1, 1.1, 1.0], "900 K": [1.1, 1.1, 1.1, 1.2]}, "highest_power_factor_over_relaxation_time_1e10_W_per_m_K2_s": {"300 K": 8.9, "600 K": 22, "900 K": 35}, "doping_at_that_power_factor_per_cm3": {"300 K": 1e+20, "600 K": 2e+20, "900 K": 4e+20}, "seebeck_coefficient_at_that_power_factor_microvolt_per_K": {"300 K": 121, "600 K": 152, "900 K": 156}, "gap_of_these_bands_eV": 1.86}, "structure": {"cell": {"a": 4.53, "c": 24.323}, "sites": [["K", "3a", 0, 0, 0], ["Sm", "3b", 0, 0, 0.5], ["Te", "6c", 0, 0, 0.2386]], "relaxed_in": "r²SCAN+rVV10", "starting_structure": "a calculated one from the Materials Project"}, "ground_state": {"method": "r²SCAN+rVV10", "program": "our DFT code", "energy_above_hull_meV_per_atom": 0, "magnetic_order_without_4f_moments": "none"}, "notes_on_the_results": {"notes": ["The bands are r²SCAN's, corrected by a fit to HSE06's own levels at 56 k-points. Near the edges the fit misses a point that is left out of it by about 1 meV, on average.", "The bands have a gap of 1.86 eV, against a gap of 1.53 eV in r²SCAN. The 4f electrons of Sm are held in the core. That leaves out their moments, which would scatter the carriers, and their levels, which may lie in the gap and trap them.", "Within 0.3 eV of their top, the valence bands have maxima at Γ (one valley, shared by 2 bands).", "These bands leave out spin–orbit coupling, which our DFT code can't give with the PAW files that we made to hold 4f in the core. It would change the coefficient wherever it splits or moves a band's edge, and may well split the holes', which several bands share. In VASP's r²SCAN, the bands have a gap of 1.23 eV with it, and a gap of 1.53 eV without.", "The sums count the calculated bands' states within 1.2 eV of the band edges, with BoltzTraP2's limit on the Fermi function's argument (fd._FD_XMAX) set to 60. For the second set, our script finds the mean squared velocity at each energy in bins of 0.005 meV, on up to eight randomly shifted k-meshes.", "BoltzTraP2 interpolated the bands from 467 k-points that symmetry leaves distinct, and misses further points near the edges by about 1 meV. The crystal's lattice planes lie up to 8.1 Å apart, so each k-point near a band edge was put on a line of 16 across the zone, at right angles to those planes. As a check, the sums were repeated with lines of half as many, and with a Fourier series that is smoother from one line to the next, each time with other random shifts. That changes the given tables of Seebeck coefficients and conductivities by 3% or less, with a coefficient's size taken as at least 86 μV/K and at most 500.", "The undoped values hang on the gap, and the coefficient above all on the assumption that electrons and holes have the same relaxation time. At 900 K the two sets disagree even in its sign, so the bands alone don't settle it. At 900 K they hold only for a perfect crystal, since a real one's defects can outnumber so few carriers. At 300 and 600 K so few carriers cross the gap that they aren't given.", "The remaining notes are on the crystal's structure and ground state.", "The ground state's band edges weren't searched for again with spin–orbit coupling, so its gap with that may be too wide."]}, "run_times": {"this_property": ["Our DFT code, r²SCAN single point, 2 runs (4 atoms): 5 s (64 k-points) and 6 s (256 k-points) on 4 vCPUs (AMD EPYC).", "Our DFT code, r²SCAN single point with band energies, 8 runs (4 atoms, 64 k-points): from 5 s (bands at 5 k-points) to 10 s (bands at 95 k-points) on 4 vCPUs (AMD EPYC), summing to 57 s.", "Gaussian-process model of a hybrid's correction to the bands, 3 runs: 1 s each on 4 vCPUs (AMD EPYC), summing to 3 s.", "Our DFT code, HSE06 single point with band energies, 2 runs (4 atoms, 32 k-points, light settings): 44 s (bands at 20 k-points) and 87 s (bands at 28 k-points) on 16 vCPUs (AMD EPYC).", "Our DFT code, r²SCAN single point with band energies, 2 runs (4 atoms, 64 k-points): 4 s (bands at 127 k-points) and 5 s (bands at 126 k-points) on 16 vCPUs (Intel Xeon).", "BoltzTraP2, band interpolation and Boltzmann transport, 3 runs (4 atoms, 6 bands): from 13 s to 15 s (both of those: 467 irreducible k-points) on 4 vCPUs (AMD EPYC), summing to 41 s.", "BoltzTraP2, band interpolation and search for valleys (4 atoms, 6 bands, 220 irreducible k-points): 4 s on 4 vCPUs (AMD EPYC).", "Together these used 45 vCPU-minutes."]}}